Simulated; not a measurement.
{"formula": "Sr2MnTe2F2", "space_group": "P-4m2", "property": "surface energy and band edges", "of": {"face": "(1 1 3)", "termination": "half a plane of MnTe2, with Sr at 0.97 Å beneath it as cut"}, "method": {"name": "r²SCAN on a slab, with HSE06 for the band edges that are marked so", "program": "dft"}, "notes": ["The cut leaves half of one plane on each side, and a face that ends in a whole plane can have very different values.", "The cut breaks 10.1 Sr–Te (3.47 Å), 5.1 Sr–F (2.51 Å) and 2.5 Mn–Te (2.72 Å) bonds per nm², for the two new faces together.", "The slab is bare and stoichiometric. A learned potential (PET-OMat) chose its cut and starting positions, from which r²SCAN relaxed it, with its middle held.", "The values leave out spin–orbit coupling.", "The remaining notes are on the crystal's structure and ground state.", "r²SCAN can choose the wrong magnetic order, or give one to a crystal that really has none."], "caution": "Some of these results are doubtful; see the notes after them.", "structure": {"cell": {"a": 4.254, "c": 9.516}, "sites": [["Sr", "2g", 0, 0.5, 0.3603], ["Mn", "1a", 0, 0, 0], ["Te", "2g", 0, 0.5, 0.8216], ["F", "1c", 0.5, 0.5, 0.5], ["F", "1d", 0, 0, 0.5]], "relaxed_in": "r²SCAN", "starting_structure": "a calculated one from the Open Quantum Materials Database", "slab": {"atoms": 112, "thickness_A": 17.5, "surface_cell": {"a": 6.02, "b": 26.23, "gamma": 90.0}}}, "values": {"surface_energy_J_per_m2": null, "ionisation_energy_eV": null, "electron_affinity_eV": null}, "ground_state": {"method": "r²SCAN", "program": "dft", "energy_above_hull_meV_per_atom": 5, "magnetic_order": "antiferromagnetic"}, "notes_on_the_results": {"notes": ["The slab, or the cell that it's set against, may not have kept the crystal's state of spins and orbitals, since the slab has under a quarter of that cell's gap. So its figures are unreliable, and none is given as a value.", "The remaining notes are on the crystal's structure and ground state.", "Without a U, the gap in r²SCAN of a compound with moments on an open d shell can be several times too narrow."], "on_the_method": {"known_error": "None applies, since it gives no value."}}, "run_times": {"this_property": ["The learned potential PET-OMat, first guess at the structure, which DFT may not use (14 atoms): 9 s on 4 vCPUs (AMD EPYC).", "The learned potential PET-OMat, screening and relaxations of candidate slabs, 5 runs (at most 96 atoms): from 41 s (1 face) to 3.0 min (12 faces) on 16 vCPUs (AMD EPYC), summing to 7.0 min.", "r²SCAN single point, 18 runs (spin-polarised): from 45 s (14 atoms, 136 k-points) to 19 min (70 atoms, 27 k-points, cell with vacuum) on 16 vCPUs (Intel Xeon), summing to 87 min.", "r²SCAN single point, 4 runs (spin-polarised): from 27 s (14 atoms, 48 k-points) to 73 s (28 atoms, 4 k-points, cell with vacuum) on 4 vCPUs (Intel Xeon), summing to 2.9 min.", "r²SCAN single point, 2 runs (112 atoms, spin-polarised, cell with vacuum): 15 min (21 k-points) and 24 min (27 k-points) on 32 vCPUs (Intel Xeon).", "r²SCAN relaxation in a fixed cell, 5 runs (spin-polarised, cell with vacuum): from 60 s (28 atoms, 6 k-points, 5 steps) to 14 min (70 atoms, 12 k-points, 5 steps) on 16 vCPUs (Intel Xeon), summing to 28 min.", "r²SCAN relaxation in a fixed cell, 2 runs (112 atoms, spin-polarised, cell with vacuum): 12 min (9 k-points, 8 steps) and 17 min (12 k-points, 6 steps) on 32 vCPUs (Intel Xeon).", "r²SCAN single point with band energies, 2 runs (spin-polarised, cell with vacuum): 3.9 min (42 atoms, 12 k-points, bands at 17 k-points) and 14 min (112 atoms, 8 k-points, bands at 9 k-points) on 16 vCPUs (Intel Xeon).", "r²SCAN single point with band energies (14 atoms, 32 k-points, bands at 1 k-point, spin-polarised): 20 s on 4 vCPUs (Intel Xeon).", "r²SCAN single point with band energies (112 atoms, 27 k-points, bands at 11 k-points, spin-polarised, cell with vacuum): 29 min on 32 vCPUs (Intel Xeon).", "HSE06 single point with band energies (14 atoms, 32 k-points, bands at 3 k-points, spin-polarised): 45 s on 16 vCPUs (AMD EPYC).", "HSE06 single point, 3 runs (spin-polarised, cell with vacuum): from 2.1 min (28 atoms, 4 k-points) to 27 min (70 atoms, 4 k-points) on 16 vCPUs (Intel Xeon), summing to 37 min.", "Together these used 100 vCPU-hours.", "These runs were for 5 cuts of its faces together."]}}